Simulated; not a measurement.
{"formula": "CsAgRuCl6", "space_group": "C2", "property": "relaxed structure and formation energy", "method": {"name": "r²SCAN+rVV10", "program": "dft"}, "notes": ["A learned potential took the relaxation's first steps, and DFT finished it. No distortion of lower symmetry was looked for, except any that an order of spins or orbitals brings, so the crystal may be unstable against one.", "The hull is built from a list of measured and predicted phases of these elements, in the same method. Most of those were relaxed by a learned potential and then loosely by DFT, which in a few left the potential's cell as it was.", "In our tests the cohesive energies of 22 transition metals missed by 0.4 eV per atom on average, and a compound carries its elements' errors in proportion.", "A label such as Cl1 counts that element's sites, in the structure's order.", "The formation energy is relative to bcc Cs, fcc Ag, hcp Ru and Cl₂ molecules.", "Our list of phases has no other structure of this formula, so none was compared.", "Its gap is called direct or indirect in the zone of the magnetic cell, which is twice as large as the crystal's primitive cell and folds its bands.", "Without a U, the gap in r²SCAN+rVV10 of a compound with moments on an open d shell can be several times too narrow.", "The calculation leaves out spin–orbit coupling, which is strong on Ru, and can change or remove the moments, and with them the order and any gap.", "r²SCAN+rVV10 can choose the wrong magnetic order, or give one to a crystal that really has none."], "caution": "Some of these results are doubtful; see the notes after them.", "structure": {"cell": {"a": 6.877, "b": 11.06, "c": 7.424, "beta": 92.05}, "sites": [["Cs", "2a", 0, 0, 0], ["Ag", "2b", 0, 0.6852, 0.5], ["Ru", "2b", 0, 0.3276, 0.5], ["Cl", "4c", 0.1537, 0.4783, 0.6677], ["Cl", "4c", 0.1712, 0.1818, 0.6699], ["Cl", "4c", 0.2497, 0.3187, 0.2909]], "relaxed_in": "r²SCAN+rVV10", "before_relaxation": {"source": "a calculated one from the Alexandria database", "space_group": "P312", "cell": {"a": 6.809, "c": 7.55}, "sites": [["Cs", "1a", 0, 0, 0], ["Ag", "1d", "1/3", "2/3", 0.5], ["Ru", "1f", "2/3", "1/3", 0.5], ["Cl", "6l", 0.3911, 0.0433, 0.6788]]}}, "values": {"formation_energy_eV_per_atom": -1.103, "energy_above_hull_meV_per_atom": 80, "cohesive_energy_eV_per_atom": 3.16, "band_gap_eV": 0.37, "gap_is_direct": true, "least_direct_gap_eV": 0.37, "density_g_per_cm3": 3.26, "volume_Å3_per_atom": 31.35, "magnetic_order": "antiferromagnetic", "kind_of_order_is_decided_in_this_method": true, "net_moment_μB_per_formula_unit": 0.0, "dimensions_of_bonding": 3, "is_polar": true, "nearest_neighbours_Å": {"Ru–Cl": 2.31, "Ag–Cl": 2.63, "Cs–Cl": 3.38}, "neighbours": {"Cs": "6 Cl (2 at 3.38, 2 at 3.41 and 2 at 3.45 Å)", "Ag": "6 Cl (2 at 2.63, 2 at 2.71 and 2 at 2.80 Å) [AgCl₆ octahedron, angles 70 to 114°]", "Ru": "6 Cl (2 at 2.31, 2 at 2.34 and 2 at 2.36 Å) [RuCl₆ octahedron]", "Cl1": "1 Ru at 2.31 Å, 1 Ag at 2.80 Å (Ru–Cl–Ag 101°) and 1 Cs at 3.38 Å", "Cl2": "1 Ru at 2.34 Å, 1 Ag at 2.63 Å (Ru–Cl–Ag 99°) and 1 Cs at 3.41 Å", "Cl3": "1 Ru at 2.36 Å, 1 Ag at 2.71 Å (Ru–Cl–Ag 96°) and 1 Cs at 3.45 Å"}, "shortest_distances_of_other_pairs_Å": {"Ag–Ru": 3.78}, "lowest_mixture_of_other_formulas": [{"formula": "Ag2RuCl6", "space_group": "R-3", "share_of_atoms": 0.5, "formation_energy_eV_per_atom": -0.749, "structure_is_by_analogy": true}, {"formula": "Cs2RuCl6", "space_group": "Fm-3m", "share_of_atoms": 0.5, "formation_energy_eV_per_atom": -1.617, "structure_is_by_analogy": true}], "energy_above_that_mixture_meV_per_atom": 80}, "notes_on_the_results": {"notes": ["The crystal's relaxation began in space group P312 with 9 atoms in the primitive cell, and didn't keep that symmetry.", "Through its 6 Cl, Ag shares edges with 3 Ru. Through its 6 Cl, Ru shares edges with 3 Ag. That count leaves out Cs.", "The pattern of the opposed spins is in doubt, since the order that was lowest in rougher runs seems to lack a change of structure by which the ground state gained.", "Against the structure on which the magnetic orders were first compared, the lowest one's relaxation strains the crystal by up to 4.1% and shifts atoms by up to 0.33 Å."], "on_the_method": {"known_error": "On compounds with a large volume per atom in our tests, it missed measured formation enthalpies by 0.06 eV per atom and volumes by 1.7% on average. Its competing phases and elements may have used any of our builds. Put on one zero, their energies agreed within 0.13 meV per atom in nine of ten, but about one magnetic run in fifty ended in another state."}}, "run_times": {"relaxation_and_ground_state": ["The learned potential PET-MAD, first guess at the structure, which DFT may not use (9 atoms): 12 s on 4 vCPUs (Intel Xeon).", "r²SCAN+rVV10 single point, 6 runs (9 atoms): from 14 s (81 k-points, light settings) to 41 s (150 k-points, spin-polarised) on 4 vCPUs (Intel Xeon), summing to 2.7 min.", "r²SCAN+rVV10 single point, 10 runs (spin-polarised): from 15 s (18 atoms, 50 k-points, light settings) to 1.7 min (36 atoms, 24 k-points, light settings) on 16 vCPUs, summing to 6.2 min.", "r²SCAN+rVV10 relaxation, 3 runs (spin-polarised): from 15 s (9 atoms, 81 k-points, 4 steps) to 4.7 min (36 atoms, 20 k-points, 10 steps) on 16 vCPUs (Intel Xeon), summing to 5.8 min.", "r²SCAN+rVV10 single point with band energies, 2 runs (18 atoms, 96 k-points, spin-polarised): 54 s (bands at 10 k-points) and 2.7 min (bands at 93 k-points) on 16 vCPUs (Intel Xeon).", "Together these used 4.3 vCPU-hours."]}}